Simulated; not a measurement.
{"material": "amorphous Si₀.₇Hf₀.₃O₁.₇₁N₀.₁₉ on GaN", "family": "amorphous insulators on GaN and silicon carbide", "design": {"channel": "GaN", "host": "Si", "guest": "Hf", "share": 0.3, "nitrogen": 0.1}, "what": "one cell of amorphous Si₀.₇Hf₀.₃O₁.₇₁N₀.₁₉", "formula": "Hf12N8O68Si28", "method": "Quenched from the melt with the learned potential PET-MAD, which also gave the vibrations, and relaxed with its cell in r²SCAN (our DFT code). The gap with vibrations is from one snapshot, so its difference from the gap at rest is noisy. A gap is at Γ. It passes over one filled level for every 20 anions, and up to as many empty ones that are spread over fewer than ten atoms. The optical permittivity is from r²SCAN in VASP.", "check_against_measurements": {"summary": "Barriers for holes were compared with 18 photoemission values from three groups, mostly of simple oxides on GaN. A change of insulator within one group's values was 0.63 eV off, against 1.03 eV for predicting no change, but among the metal oxides alone it was hardly better than predicting no change. Barriers for electrons failed the same check (1.6 eV off, no better than no change), and oxynitrides, the interface's own dipole and the other properties are unchecked.", "properties": {"barrier for holes": {"bar": "missed, with an error in a change of 0.63 eV, where 0.5 was allowed and predicting no change gives 1.03", "least_change_taken_as_resolved": "0.65 eV"}}, "failed": {"barrier for electrons": "an error in a change of 1.63 eV, against a bar of 0.50 and 1.60 for predicting no change"}}, "known_limit": "Against 12 measured cases on GaN and SiC, ten of this method's conduction edges were within about 0.8 eV, as often high as low. MgO's was about 3 eV too low, and that of an oxide of Al and Ti 1.5 eV too high. So a change in the barrier for electrons between insulators was no better than predicting none.", "caveats": ["By our own rule, a cell is partly crystallised if its cations' strongest Bragg peak is over half a perfect crystal's. Glassy ones have 0.15 to 0.4 of it, and some lie between.", "The hybrid's gaps of these glasses can miss those of real films by about 2 eV either way. Silica's is 9.9 eV against a measured 8.9 (Afanas'ev and Stesmans, 2000), and MgO's barriers on GaN are 2.3 eV for holes and 0.1 for electrons, against a measured 1.2 and 2.8 (Supardan and colleagues, 2019)."], "quench_ps": 13.8, "partly_crystallised": false, "density_g_cm3": 3.958, "optical_permittivity_zz": 2.699, "gap_ev": {"r2scan": 4.584, "hse06": 5.638, "dielectric_dependent_pbe0": 7.509, "dielectric_dependent_pbe0_with_vibrations": 7.194}, "cations": {"Hf": {"anions_around": 5.417, "median_bond_angstrom": 2.075}, "Si": {"anions_around": 4.0, "median_bond_angstrom": 1.633}}, "largest_force_left_ev_angstrom": 0.028, "structure_from_learned_potential": {"lattice_angstrom": [[12.043, 0.0, 0.0], [0.0, 12.043, 0.0], [0.0, 0.0, 12.043]], "sites_fractional": [["Hf", 0.966, 0.2851, 0.7952], ["O", 0.6708, 0.1471, 0.8202], ["O", 0.0144, 0.3033, 0.4645], ["O", 0.3217, 0.6378, 0.8239], ["O", 0.4852, 0.7493, 0.3149], ["O", 0.1244, 0.8797, 0.5165], ["Hf", 0.2386, 0.5572, 0.3585], ["Hf", 0.4746, 0.2039, 0.2801], ["O", 0.2029, 0.5001, 0.6883], ["Si", 0.7155, 0.1161, 0.186], ["O", 0.0849, 0.4113, 0.8644], ["O", 0.2836, 0.4153, 0.4549], ["Si", 0.2025, 0.6833, 0.1301], ["Si", 0.5092, 0.417, 0.6984], ["O", 0.1405, 0.0555, 0.2172], ["O", 0.7469, 0.5271, 0.7636], ["O", 0.8219, 0.3642, 0.374], ["Si", 0.8994, 0.0713, 0.3353], ["O", 0.9388, 0.9689, 0.6055], ["O", 0.5009, 0.5299, 0.7745], ["Si", 0.219, 0.7234, 0.8346], ["Hf", 0.0422, 0.5413, 0.9775], ["O", 0.4861, 0.5847, 0.1771], ["O", 0.1311, 0.6656, 0.9174], ["Hf", 0.7776, 0.1705, 0.9549], ["Si", 0.1997, 0.9104, 0.9998], ["O", 0.2937, 0.6065, 0.0628], ["N", 0.0742, 0.6325, 0.1298], ["O", 0.4315, 0.4299, 0.0374], ["O", 0.5413, 0.2812, 0.1507], ["O", 0.6265, 0.1334, 0.2811], ["O", 0.9488, 0.2306, 0.9602], ["O", 0.3031, 0.4681, 0.225], ["O", 0.0193, 0.5946, 0.6082], ["Si", 0.2123, 0.9324, 0.612], ["Si", 0.4556, 0.6499, 0.8287], ["O", 0.6514, 0.4511, 0.0593], ["O", 0.8227, 0.5906, 0.517], ["O", 0.9162, 0.5733, 0.8873], ["Si", 0.1517, 0.6141, 0.627], ["Si", 0.5703, 0.9623, 0.0316], ["O", 0.0671, 0.9324, 0.0029], ["Si", 0.2254, 0.1208, 0.1332], ["O", 0.0957, 0.3195, 0.6774], ["N", 0.9955, 0.4298, 0.1158], ["O", 0.3386, 0.1564, 0.1946], ["Si", 0.5856, 0.2485, 0.8142], ["Hf", 0.396, 0.9206, 0.8067], ["O", 0.2679, 0.0169, 0.5201], ["O", 0.9301, 0.7755, 0.5117], ["Hf", 0.3808, 0.8349, 0.2231], ["Si", 0.3448, 0.2162, 0.736], ["Si", 0.1738, 0.3925, 0.7633], ["Si", 0.8133, 0.63, 0.8205], ["O", 0.8712, 0.3607, 0.6788], ["Si", 0.5504, 0.3627, 0.0502], ["N", 0.2964, 0.2264, 0.6027], ["O", 0.7099, 0.7241, 0.1233], ["Si", 0.9979, 0.0045, 0.7206], ["Si", 0.3216, 0.1396, 0.498], ["Hf", 0.7871, 0.5254, 0.3742], ["O", 0.162, 0.72, 0.7099], ["Si", 0.3742, 0.5155, 0.1244], ["O", 0.8482, 0.1483, 0.4369], ["O", 0.2953, 0.9241, 0.3197], ["O", 0.6716, 0.8864, 0.9889], ["O", 0.8841, 0.8229, 0.0046], ["O", 0.2088, 0.1757, 0.4168], ["O", 0.4314, 0.1297, 0.4291], ["N", 0.729, 0.6831, 0.9164], ["N", 0.4666, 0.2857, 0.7524], ["O", 0.8922, 0.5734, 0.2638], ["O", 0.2565, 0.0267, 0.0377], ["O", 0.8057, 0.3259, 0.8658], ["O", 0.0883, 0.5066, 0.3222], ["O", 0.7923, 0.2119, 0.121], ["Si", 0.4273, 0.4288, 0.453], ["O", 0.4914, 0.9858, 0.9284], ["O", 0.4939, 0.6468, 0.9575], ["Si", 0.9443, 0.9287, 0.9485], ["Si", 0.7556, 0.785, 0.0103], ["O", 0.6371, 0.5783, 0.3359], ["O", 0.3171, 0.8745, 0.6627], ["O", 0.8632, 0.034, 0.9647], ["O", 0.8116, 0.0335, 0.2409], ["O", 0.2645, 0.3053, 0.8067], ["O", 0.964, 0.1298, 0.7524], ["O", 0.4815, 0.7749, 0.7849], ["O", 0.9567, 0.1959, 0.2816], ["O", 0.1468, 0.2229, 0.093], ["O", 0.2327, 0.8173, 0.101], ["O", 0.4705, 0.3456, 0.3595], ["O", 0.4231, 0.5563, 0.3906], ["O", 0.358, 0.0879, 0.7709], ["Hf", 0.1646, 0.0088, 0.3672], ["Si", 0.9061, 0.6661, 0.5899], ["O", 0.2616, 0.6945, 0.2559], ["N", 0.491, 0.4355, 0.5689], ["O", 0.5872, 0.2874, 0.9434], ["N", 0.9887, 0.9742, 0.3837], ["Si", 0.9066, 0.2655, 0.3985], ["O", 0.4944, 0.9165, 0.1344], ["Si", 0.7698, 0.398, 0.7559], ["Hf", 0.9901, 0.2648, 0.115], ["Si", 0.0122, 0.5341, 0.2127], ["Hf", 0.1684, 0.3096, 0.5194], ["N", 0.2554, 0.8537, 0.8838], ["O", 0.1315, 0.9967, 0.6984], ["O", 0.8566, 0.7003, 0.7116], ["O", 0.2098, 0.6267, 0.5084], ["Hf", 0.6267, 0.6095, 0.038], ["O", 0.6428, 0.3542, 0.7314], ["O", 0.6508, 0.0729, 0.0705], ["Si", 0.5138, 0.6193, 0.3094], ["Si", 0.9863, 0.8967, 0.503], ["O", 0.963, 0.9166, 0.8154]]}, "structure_after_r2scan": {"lattice_angstrom": [[12.027, 0.107, 0.099], [0.107, 11.894, -0.042], [0.099, -0.042, 12.109]], "sites_fractional": [["Hf", 0.9673, 0.2853, 0.7986], ["O", 0.6795, 0.1436, 0.817], ["O", 0.0158, 0.3008, 0.4673], ["O", 0.3225, 0.6364, 0.8197], ["O", 0.4852, 0.7486, 0.3099], ["O", 0.1263, 0.8805, 0.5174], ["Hf", 0.2364, 0.557, 0.3574], ["Hf", 0.474, 0.2052, 0.2795], ["O", 0.2, 0.4967, 0.6831], ["Si", 0.7158, 0.1159, 0.1857], ["O", 0.0855, 0.4133, 0.8654], ["O", 0.2823, 0.4168, 0.4561], ["Si", 0.2013, 0.6836, 0.1298], ["Si", 0.5109, 0.4153, 0.6996], ["O", 0.1443, 0.0563, 0.2219], ["O", 0.75, 0.5288, 0.7575], ["O", 0.8255, 0.3687, 0.3755], ["Si", 0.8989, 0.0712, 0.3352], ["O", 0.9392, 0.9683, 0.6092], ["O", 0.5064, 0.5261, 0.7815], ["Si", 0.2185, 0.7238, 0.8334], ["Hf", 0.039, 0.5459, 0.9771], ["O", 0.4846, 0.5793, 0.176], ["O", 0.1328, 0.6674, 0.9194], ["Hf", 0.778, 0.1719, 0.9549], ["Si", 0.1999, 0.9112, 0.0006], ["O", 0.292, 0.6023, 0.0629], ["N", 0.0723, 0.637, 0.1304], ["O", 0.4307, 0.4264, 0.033], ["O", 0.5437, 0.2862, 0.1529], ["O", 0.6259, 0.1322, 0.2817], ["O", 0.9471, 0.2338, 0.9621], ["O", 0.3034, 0.4629, 0.2251], ["O", 0.016, 0.5932, 0.6105], ["Si", 0.2142, 0.9308, 0.6124], ["Si", 0.4561, 0.6488, 0.8297], ["O", 0.6513, 0.4492, 0.0479], ["O", 0.82, 0.5941, 0.5178], ["O", 0.9177, 0.5782, 0.8814], ["Si", 0.1482, 0.6141, 0.6259], ["Si", 0.5684, 0.9657, 0.0301], ["O", 0.0663, 0.93, 0.0069], ["Si", 0.2251, 0.1234, 0.1355], ["O", 0.0983, 0.3133, 0.682], ["N", 0.9913, 0.4347, 0.1152], ["O", 0.3389, 0.1602, 0.1925], ["Si", 0.5902, 0.2442, 0.8117], ["Hf", 0.3973, 0.9197, 0.8052], ["O", 0.2716, 0.0146, 0.522], ["O", 0.9333, 0.7754, 0.5104], ["Hf", 0.38, 0.8339, 0.2199], ["Si", 0.3486, 0.216, 0.7333], ["Si", 0.1743, 0.3918, 0.7638], ["Si", 0.8122, 0.6329, 0.8167], ["O", 0.8743, 0.3557, 0.6785], ["Si", 0.551, 0.3601, 0.0469], ["N", 0.3014, 0.2279, 0.6013], ["O", 0.7073, 0.7216, 0.1212], ["Si", 0.9978, 0.0023, 0.7233], ["Si", 0.3247, 0.1375, 0.4975], ["Hf", 0.7863, 0.5301, 0.3752], ["O", 0.1587, 0.7193, 0.7114], ["Si", 0.3729, 0.511, 0.1239], ["O", 0.8461, 0.15, 0.437], ["O", 0.2979, 0.923, 0.3211], ["O", 0.6711, 0.8875, 0.9888], ["O", 0.8834, 0.8182, 0.0037], ["O", 0.2106, 0.176, 0.4201], ["O", 0.4317, 0.1237, 0.4231], ["N", 0.7257, 0.6831, 0.9142], ["N", 0.4717, 0.2812, 0.7501], ["O", 0.8909, 0.5811, 0.2668], ["O", 0.2548, 0.0288, 0.0375], ["O", 0.8047, 0.3297, 0.8661], ["O", 0.0874, 0.5083, 0.3197], ["O", 0.7915, 0.2131, 0.1221], ["Si", 0.4253, 0.4304, 0.4573], ["O", 0.4906, 0.9881, 0.9269], ["O", 0.4883, 0.6513, 0.9595], ["Si", 0.9451, 0.9254, 0.9507], ["Si", 0.7539, 0.7834, 0.0097], ["O", 0.6347, 0.5739, 0.3331], ["O", 0.3172, 0.8696, 0.6645], ["O", 0.8643, 0.0331, 0.9697], ["O", 0.8139, 0.0333, 0.2402], ["O", 0.2688, 0.3072, 0.806], ["O", 0.9606, 0.1281, 0.7587], ["O", 0.4847, 0.7727, 0.7835], ["O", 0.9571, 0.1963, 0.2826], ["O", 0.1427, 0.2245, 0.096], ["O", 0.2349, 0.8174, 0.0999], ["O", 0.4725, 0.3441, 0.3662], ["O", 0.4207, 0.5568, 0.3904], ["O", 0.3584, 0.0861, 0.7673], ["Hf", 0.1663, 0.0098, 0.3708], ["Si", 0.9039, 0.6684, 0.5897], ["O", 0.2602, 0.6935, 0.2543], ["N", 0.4861, 0.4421, 0.5735], ["O", 0.5874, 0.2783, 0.9427], ["N", 0.9899, 0.9748, 0.3856], ["Si", 0.9082, 0.2663, 0.4011], ["O", 0.492, 0.9195, 0.1323], ["Si", 0.7714, 0.3978, 0.7537], ["Hf", 0.9849, 0.2677, 0.1165], ["Si", 0.0106, 0.5389, 0.2127], ["Hf", 0.1689, 0.3114, 0.5232], ["N", 0.2559, 0.8547, 0.8831], ["O", 0.1316, 0.9979, 0.6985], ["O", 0.8532, 0.7073, 0.71], ["O", 0.2046, 0.6292, 0.5068], ["Hf", 0.623, 0.6097, 0.0346], ["O", 0.6455, 0.353, 0.7305], ["O", 0.6497, 0.0748, 0.0713], ["Si", 0.5115, 0.6161, 0.3071], ["Si", 0.9877, 0.8977, 0.5041], ["O", 0.967, 0.913, 0.8183]]}, "run_times": ["r²SCAN and HSE06 on the channel's crystal in our DFT code (4 atoms): 11 s on 16 vCPUs (Intel Xeon).", "melt, quench and vibrations of the glass with PET-MAD, 6 runs (116 atoms): 943 to 2,788 s each on 4 vCPUs (AMD EPYC, Intel Xeon).", "r²SCAN relaxation of the glass in our DFT code, 6 runs (116 atoms): 164 to 532 s each on 16 vCPUs (AMD EPYC, Intel Xeon).", "levels of the glass in our DFT code, once with HSE06 and twice with dielectric-dependent PBE0, 6 runs (116 atoms): 365 to 622 s each on 16 vCPUs (AMD EPYC, Intel Xeon).", "melt and quench of the insulator on the channel with PET-MAD, 10 runs (293 atoms): 816 to 1,824 s each on 16 vCPUs (AMD EPYC, Intel Xeon).", "r²SCAN relaxation of the stack in our DFT code, 10 runs (383 atoms): 462 to 1,471 s each on 16 vCPUs (Intel Xeon)."]}